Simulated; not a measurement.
{"formula": "Cu2MnSnSeS3", "space_group": "Cm", "property": "band gap and magnetic moments under pressure", "method": {"name": "r²SCAN, from cells of slightly less and more volume with the shape and atoms relaxed, at 0 K", "program": "dft", "known_error": "In our tests of r²SCAN on nine mostly stiff crystals without moments, the gap's dE/d ln V was on average 1.0 eV from the measured one and its dE/dP 7 meV per GPa, though a soft crystal's error per GPa can be many times that, and those tests say nothing of a magnet's slopes."}, "notes": ["The slopes leave out spin–orbit coupling, which can change them.", "The remaining notes are on the crystal's structure and ground state.", "r²SCAN can choose the wrong magnetic order, or give one to a crystal that really has none."], "caution": "The crystal's structure or ground state is in some doubt; see the notes after the results.", "values": {"gap_slope_with_pressure_meV_per_GPa": 28.6, "gap_slope_with_log_volume_eV": -1.98, "least_direct_gap_slope_with_log_volume_eV": -1.98, "log_moment_slope_with_log_volume": 0.1, "hydrostatic_bulk_modulus_GPa": 69.3}, "structure": {"cell": {"a": 7.853, "b": 7.848, "c": 6.73, "beta": 125.52}, "sites": [["Cu", "4b", 0, 0.2354, 0], ["Mn", "2a", 0.4947, 0, 0.4724], ["Sn", "2a", 0.9895, 0, 0.4861], ["Se", "2a", 0.3872, 0, 0.7625], ["S", "2a", 0.8722, 0, 0.7526], ["S", "4b", 0.3579, 0.2505, 0.2166]], "relaxed_in": "r²SCAN", "starting_structure": "a calculated one from the Open Quantum Materials Database"}, "ground_state": {"method": "r²SCAN", "program": "dft", "energy_above_hull_meV_per_atom": 20, "band_gap_eV": 0.44, "band_gap_with_spin_orbit_eV": 0.44, "magnetic_order": "antiferromagnetic"}, "notes_on_the_results": {"notes": ["With 2% less and more volume (steps of 0.02 in ln V), and the shape and atoms relaxed, in the same magnetic order, the pressure changes by +1.45 and −1.32 GPa, which is a bulk modulus of 69.3 GPa. Each 1% of volume changes a by 0.33%, b by 0.33% and c by 0.34%, and the angles too.", "The r²SCAN gap changes by +39 meV when squeezed and by −40 meV when stretched, so dE/d ln V is −1.98 eV and dE/dP is 28.6 meV per GPa.", "The gap stays direct, so the least direct gap has nearly the same slope.", "The integral of the spin density's size, which is 0.61 μB per atom, changes by −0.20% when squeezed and by +0.19% when stretched, so d ln m/d ln V is 0.10.", "The remaining notes are on the crystal's structure and ground state.", "Without a U, the gap in r²SCAN of a compound with moments on an open d shell can be several times too narrow."]}, "run_times": {"this_property": ["r²SCAN relaxation in a fixed cell, 9 runs (16 atoms, 126 k-points, spin-polarised): from 58 s (1 step) to 3.8 min (5 steps) on 16 vCPUs (AMD EPYC), summing to 19 min.", "r²SCAN single point with band energies, 3 runs (16 atoms, 126 k-points, bands at 58 k-points, spin-polarised): 55 to 71 s each on 16 vCPUs (AMD EPYC), summing to 3.1 min.", "Together these used 6.0 vCPU-hours."]}}